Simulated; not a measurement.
{"step": "Ru(PhEt)(chd)* + O* → Ru(PhEt)* + cyclo[CH(O)CH2CH2CHCHCH]*", "covered_by": "O*, 10 in the cell, or 5.9 a nm²", "abbreviations": {"PhEt": "ethylbenzene, C8H10", "chd": "1,3-cyclohexadiene, C6H8"}, "face": "Ru(10-15)", "about": "Part of a network of reactions for the thermal atomic layer deposition of Ru on itself. The slab was cut from the crystal at rev-vdW-DF2's lattice (a = 2.711, c = 4.276 Å), and is 7.2 Å thick, with its lowest 50% of atoms held. It has narrow (0001) terraces, between steps of both close-packed sorts. In rev-vdW-DF2's tests of this slab with Cl, CO and an adatom, a finer k-mesh than the energies' moved an energy of adsorption by up to 0.01 eV (0.6%), a wider cell (where the site was the same) by 0.01 eV (0.6%), and more held layers by 0.13 eV (7.0%), where the percentages are of those energies' mean size.", "method": "Plane-wave PAW DFT in our DFT code. rev-vdW-DF2 made the structures and vibrations, from starts that learned potentials proposed, and r²SCAN+rVV10, optB88-vdW and RPBE are single points on those structures. optB88-vdW is close kin to rev-vdW-DF2, so their agreement shows little. RPBE has no dispersion, so it binds large fragments too weakly, to the slab and to each other. A star marks what is adsorbed. Energies are electronic, with no zero-point energy unless they say so. PET-MAD ran with D3 dispersion. The slab is Ru100, with its lowest 50 atoms held, in a cell of 1.69 nm² by 25 Å, with a dipole correction. Its k-mesh is 2×2 shifted for structures and 2×2 shifted for energies, which are extrapolated from a Gaussian smearing of 0.2 eV. Each energy had a search for lower electronic states. rev-vdW-DF2's also tested for a magnet, and the other methods have spin only where it found one. In a bond or a structure the slab's atoms are marked (s) and the layer's (l), and z is from the slab's highest atom under the layer alone. Atoms count as bonded within 1.22 times the sum of their covalent radii plus 0.1 Å, and hollows of different stacking aren't told apart. Wavenumbers are with the slab held still, so by the reduced mass the stretch of a bond to one of its atoms is too low, by up to about half where that atom is much the lighter. The layer is held still too, so the stretch of a heavy atom's bond to one of its light atoms can be several times too low. The layer's copies are spectators, and whatever the equation names is added to them. Every structure has that same count, which stay whole on the slab but are arranged anew, and its energy is taken against the layer alone, as its own search arranged it, which needn't be the lowest way. What is added can squeeze the spectators into the rest of a small cell, which can cost more than on a wide face at this coverage. Only a metal atom that is added, bare or in a complex, may bond to spectators, and not if one of its ligands is their like. Any other bond to one counts as another species, and so as another step. Whether such a layer would form, or last at a process's temperature, isn't tested here. Each reactant and product is at its lowest found, in a cell of its own with the whole layer. But Ru(PhEt)(chd)* was sought by landing the free molecule, so a lower form may lie behind a barrier. A path may pass through such a form, and the values still count from the given one.", "the_layer_alone_in_rev-vdW-DF2": {"copies_by_their_bonds": {"O to 3 Ru": 8, "O to 2 Ru": 2}}, "search": "The learned potential PET-MAD began 64 scans, and refined the lowest. A further search put DFT's top on the clean face among the spectators. Another search began from a low pose of Ru(PhEt)(chd)* that DFT had relaxed. DFT tried only the lowest few paths, and a lower one may exist. Moves between sites, of the spectators too, are taken to be faster than the step.", "known_errors": ["Against 15 barriers of small molecules on Ru, Rh, Ir and NiAl, derived from measurements (three are those of functionals that match molecular beams, one of them RPBE), the mean absolute error was 0.41 eV (46% of the mean size) in rev-vdW-DF2, 0.50 (55%) in r²SCAN+rVV10, 0.35 (39%) in optB88-vdW and 0.16 (18%) in RPBE. On average rev-vdW-DF2 put the 7 from the gas 0.56 eV (77%) too low, the 5 splittings on the surface 0.29 eV (31%) too low and the 3 recombinations 0.28 eV (22%) too high. In rev-vdW-DF2, 29 differences between them of over 0.2 eV (0.87 on average) were 58% off, and 86% had the right sign. So rev-vdW-DF2 missed our pass mark (0.2 eV and 25%, with differences under 50% off and 85% right in sign). RPBE met it. Trends between faces are barely tested. No measured case had a halogen, a precursor or a large ligand, or was on Mo or a silicide.", "In all 26 whole reactions that were checked against tabulated enthalpies (of metal halides, carbonyls and RuO₄), all four methods put the way from the gaseous precursor to the film too far uphill, by a mean 1.6 to 1.9 eV a molecule (47% to 57% of the mean size). Their spread doesn't show this error, and how it's shared among the steps is unknown.", "That check is of clean faces. Among spectators only two values were checked, water's binding among O on Ru and CO's barrier to burning among O on Rh (with 0.44 of a layer, against the measured 0.5), and the mean absolute error was 0.18 eV (20% of the mean size) in rev-vdW-DF2, 0.33 (37%) in r²SCAN+rVV10, 0.18 (21%) in optB88-vdW and 0.27 (30%) in RPBE. These are too few for a pass.", "A lower arrangement may exist. A fragment that is no step's reactant has seldom had such a start.", "Of 161 random states and tops on covered faces, a search twice as long from another seed found one lower by over 0.1 eV for 29 (18%), by 1.12 eV at most, and only a higher one for 25. It found one for 1 of the 2 that had none.", "In 14 random cases with no spin in the narrower cells, VASP's r²SCAN+rVV10 gave the saddles' heights over their two ends within 0.008 eV of this program's on average (1.0% of their mean size), and 0.04 eV at worst."], "outcome": "On the lowest proposed path DFT couldn't converge this step's saddle, so the barrier is only an estimate, which may be too high or too low. The top is no stationary point: DFT relaxed it with its reacting coordinates held where PET-MAD's path was highest, and with springs on any other bond within the adsorbate that was about to part. Its distances from the slab were held too, as a first relaxation slid away from that point or was otherwise unsound. ", "top_above_the_reactants_eV": {"clean": {"rev-vdW-DF2": 2.79, "r²SCAN+rVV10": 2.95, "optB88-vdW": 2.81, "RPBE": 2.94}}, "in_rev-vdW-DF2": {"apart": {"Ru(PhEt)(chd)*": "Ru to 5 Ru; C to 1 Ru (×7); C to 2 Ru", "O*": "O to 3 Ru"}, "at_the_top": {"bonds_to_the_slab_Å": {"Ru1–Ru(s)": [2.39, 2.84, 3.13], "C9–Ru(s)": [2.19], "C10–Ru(s)": [2.27], "C12–Ru(s)": [2.19], "C20–Ru(s)": [2.07], "C22–Ru(s)": [2.3, 2.52], "C32–Ru(s)": [2.27, 2.49]}, "own_bonds_Å": {"C2–C6": 1.51, "C6–C9": 1.54, "C9–C10": 1.46, "C10–C12": 1.43, "Ru1–C14": 2.49, "C12–C14": 1.45, "Ru1–C16": 2.12, "C14–C16": 1.42, "Ru1–C18": 2.13, "C9–C18": 1.47, "C16–C18": 1.45, "C20–C22": 1.44, "C22–C24": 1.55, "C24–C26": 1.53, "C26–C29": 1.52, "C20–C32": 1.44, "C29–C32": 1.54, "Ru1–O34": 1.85, "C24–O34": 1.41}, "bader_charge_e": -0.2, "bader_charges_e": {"Ru1": 0.63, "C2": 0.02, "C6": 0.06, "C9": -0.09, "C10": -0.1, "C12": -0.11, "C14": -0.06, "C16": -0.1, "C18": -0.12, "C20": -0.12, "C22": -0.19, "C24": 0.53, "C26": 0.04, "C29": 0.04, "C32": -0.2, "O34": -0.96}, "work_function_eV": {"the_layer_alone": 5.87, "with_it": 4.54}, "to_the_nearest_spectators_Å": ["H33–O(l) 2.19", "H11–O(l) 2.21", "H23–O(l) 2.38"]}}, "notes": ["Some of the clean face's values are from a cell of another width.", "On the clean face, the saddle's mode hardly changes the reacting Ru–C or C–O distance, so it's mainly another motion, such as a turn, a slide or an approach to the slab."], "doubts": ["Some of these results are doubtful; see the notes after them."], "notes_on_the_results": {"doubts": ["Ru(PhEt)(chd)* is 0.27 eV higher in rev-vdW-DF2 in the lowest pose found with no bond past the usual limit.", "Ru(PhEt)(chd)* on the clean face is 0.23 eV higher in rev-vdW-DF2 in the lowest pose found with no bond past the usual limit.", "Ru(PhEt)(chd)* on the clean face has a ring that lies on the slab, and holds its Ru by only one carbon, so it's well on the way to splitting.", "In rev-vdW-DF2 1 of 3 starts of Ru(PhEt)(chd)* on the clean face didn't stay as they were. The lowest of those became Ru(PhEt)* + chd*, 0.43 eV above the given state, which may be short-lived.", "On the clean face, the new bond has already formed in the minimum before the top. DFT didn't follow the way there, so the barrier may be too low."]}, "run_times": ["a search for a fragment's layers with the learned potential PET-MAD (140 atoms): 4,876 s on 16 vCPUs (AMD EPYC).", "anneals by molecular dynamics, and relaxations with a learned potential, and not DFT (110 atoms): 48 s on one shared H100.", "relaxations with a learned potential, and not DFT (110 atoms): 1 s on one shared H100.", "rev-vdW-DF2 relaxation of a slab in our DFT code, 5 runs (110 atoms): 112 to 188 s each on 16 vCPUs (AMD EPYC).", "rev-vdW-DF2 single point on a slab in our DFT code, with a search for lower electronic states, 4 runs (110 to 144 atoms): 81 to 1,201 s each on 16 vCPUs (AMD EPYC, Intel Xeon).", "a search for a fragment's poses with the learned potential PET-MAD (133 atoms): 1,886 s on 16 vCPUs (AMD EPYC).", "a search for a step's saddles with the learned potential PET-MAD, 4 runs (134 to 144 atoms): 1,638 to 8,405 s each on 16 vCPUs (AMD EPYC, Intel Xeon).", "a search for a fragment's poses among spectators with the learned potential PET-MAD (143 atoms): 2,244 s on 16 vCPUs (AMD EPYC).", "rev-vdW-DF2 search for a saddle and its ends in our DFT code, with the learned potential PET-MAD choosing the steps, 3 runs (144 atoms): 12,894 to 18,451 s each on 16 vCPUs (Intel Xeon).", "r²SCAN+rVV10 single point on a slab in our DFT code, with a search for lower electronic states, 2 runs (110 to 144 atoms): 306 to 335 s each on 16 vCPUs (AMD EPYC).", "optB88-vdW single point on a slab in our DFT code, with a search for lower electronic states, 2 runs (110 to 144 atoms): 96 to 104 s each on 16 vCPUs (AMD EPYC).", "RPBE single point on a slab in our DFT code, with a search for lower electronic states, 2 runs (110 to 144 atoms): 61 to 121 s each on 16 vCPUs (AMD EPYC, Intel Xeon).", "rev-vdW-DF2 relaxation of a held top in our DFT code, with the learned potential PET-MAD choosing the steps, 2 runs (144 atoms): 267 to 309 s each on 16 vCPUs (Intel Xeon).", "rev-vdW-DF2 force constants of an adsorbate by finite differences in our DFT code, 6 runs (144 atoms): 1,545 to 2,341 s each on 16 vCPUs (AMD EPYC, Intel Xeon)."]}